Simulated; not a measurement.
{"formula": "Ba2Ir2Ge2B", "space_group": "C2/m", "property": "electric field gradients and quadrupole couplings", "method": {"name": "r²SCAN", "program": "dft", "known_error": "These runs use's own PAW data, which differ from the ground state's."}, "notes": ["The gradients are for atoms at rest. Vzz is the tensor's principal value of largest size. A coupling is the size of eQVzz/h, for the isotope's tabulated quadrupole moment Q (Stone, IAEA, INDC(NDS)-0833, 2021).", "Spin–orbit coupling is left out, which can move the gradients at and beside Ir. In our tests it moved some heavy elements' by next to nothing, and Bi's in Bi₂Se₃ by over half."], "caution": "Some of these results are doubtful; see the notes after them.", "values": {"sites": {"Ba": {"Vzz_1e21_V_per_m2": 6.5, "asymmetry": 0.57, "isotope": "137Ba", "quadrupole_coupling_size_MHz": 37.1, "highest_NQR_line_MHz": 19.5}, "Ir": {"Vzz_1e21_V_per_m2": 8.08, "asymmetry": 0.14, "Vzz_axis": "at 65° to its shortest bond (to B)", "isotope": "191Ir", "quadrupole_coupling_size_MHz": 159, "highest_NQR_line_MHz": 80.0}, "Ge": {"Vzz_1e21_V_per_m2": 9.16, "asymmetry": 0.3, "isotope": "73Ge", "quadrupole_coupling_size_MHz": 43.4, "highest_NQR_line_MHz": 7.18}, "B": {"Vzz_1e21_V_per_m2": -2.57, "asymmetry": 0.12, "isotope": "11B", "quadrupole_coupling_size_MHz": 2.53, "highest_NQR_line_MHz": 1.27}}}, "structure": {"cell": {"a": 11.874, "b": 4.328, "c": 7.862, "beta": 125.55}, "sites": [["Ba", "4i", 0.4404, 0, 0.6799], ["Ir", "4i", 0.1851, 0, 0.0661], ["Ge", "4i", 0.2037, 0, 0.77], ["B", "2a", 0, 0, 0]], "relaxed_in": "r²SCAN", "starting_structure": "a calculated one from the Alexandria database"}, "ground_state": {"method": "r²SCAN", "program": "dft", "energy_above_hull_meV_per_atom": 0, "magnetic_order": "none"}, "notes_on_the_results": {"notes": ["By Löwdin's projections in the DFT code, Ir's d orbitals hold 7.95 electrons, and dxy + dx²−y² − (dxz + dyz)/2 − dz² is −0.13, with z along the axis of Vzz. These counts move charge from anions to cations, so they compare only between sites with like neighbours, and to about 0.03 electron. A positive imbalance makes Vzz more positive, but uneven p orbitals, which aren't counted, often outweigh it.", "The gradient at Ir is less sure than the known error says.", "At Ba, Ge and B, a coarser mesh of k-points may change the gradient by up to a quarter, or by 0.04 × 10²¹ V/m² where it is small."]}, "run_times": {"this_property": ["r²SCAN single point with electric field gradients (7 atoms, 2,700 k-points): 24 s on 16 vCPUs (Intel Xeon).", "r²SCAN single point with electric field gradients on a coarser k-mesh as a check (7 atoms, 1,120 k-points): 1.9 min on 4 vCPUs (Intel Xeon).", "r²SCAN single point (7 atoms, 540 k-points): 11 s on 16 vCPUs (AMD EPYC).", "Together these used 17 vCPU-minutes."]}}